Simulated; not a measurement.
{"series": "elimination from an adsorbed fragment, as the site changes (reaction: SiH₃* + H* → SiH₂* + H₂(g); crystal: 4H-SiC; face: (0001) with bilayer steps; cover of the other sites: H)", "what_changes": "the site", "about": "These values are gathered from the members' own records, and the series may have further members that aren't given here. A pair of members is compared in the methods that have both. The methods disagree on it if two put it in opposite orders, each by more than any stated margin, and it's otherwise too close to tell if one is within that margin. Signs are counted likewise. A percentage is null where the mean size is within the margin. Agreement between methods doesn't show that they're right.", "quantities": [{"quantity": "the barrier from the lowest earlier minimum on the surface to the saddle, in eV", "methods_and_checks": [{"for": ["at an atom of a step's edge and a top atom bonded to it (C–SiH₃ and Si–H)"], "about": "Plane-wave PAW DFT on slabs in the DFT code, with no zero-point terms. A learned potential proposed the structures, r²SCAN+rVV10 converged them, and any other method is a single point on those. This sort of step hasn't been checked against measurements. Where 17 of our saddles' energies from the gas were set against experiments, mostly for small molecules on silicon and metals, r²SCAN+rVV10 was off by 0.38 eV on average (70% of their mean size), and too low in 16. On the same structures the error was 0.30 eV (55%) in rev-vdW-DF2, 0.28 eV (51%) in RPBE. RPBE has no dispersion term, so can put a state that dispersion binds, as it does a large adsorbed molecule, far too high. The methods' agreement is therefore also counted without it. A value “on a cluster” is a hybrid's on the slab, corrected to the named method on a cluster that is cut from it, and so isn't independent of that hybrid's."}, {"for": ["at an atom of a step's edge and the lower terrace's nearest (C–SiH₃ and Si–H)", "at two neighbouring atoms of a step's edge (C–SiH₃ and C–H)"], "about": "Plane-wave PAW DFT on slabs in the DFT code, with no zero-point terms. A learned potential proposed the structures, r²SCAN+rVV10 converged them, and any other method is a single point on those. This sort of step hasn't been checked against measurements. Where 17 of our saddles' energies from the gas were set against experiments, mostly for small molecules on silicon and metals, r²SCAN+rVV10 was off by 0.38 eV on average (70% of their mean size), and too low in 16. On the same structures the error was 0.30 eV (55%) in rev-vdW-DF2, 0.28 eV (51%) in RPBE. RPBE has no dispersion term, so can put a state that dispersion binds, as it does a large adsorbed molecule, far too high. The methods' agreement is therefore also counted without it."}], "members": [{"member": "at an atom of a step's edge and a top atom bonded to it (C–SiH₃ and Si–H)", "r²SCAN+rVV10": 3.11, "CCSD(T) on a cluster": 3.48, "HSE06-D3(BJ)": 3.15, "rev-vdW-DF2": 3.01, "RPBE": 2.92, "ωB97M-V": 3.45}, {"member": "at an atom of a step's edge and the lower terrace's nearest (C–SiH₃ and Si–H)", "note": "Its own record lists a doubt.", "r²SCAN+rVV10": 2.87, "HSE06-D3(BJ)": 2.91, "rev-vdW-DF2": 2.73, "RPBE": 2.72, "ωB97M-V": 3.23}, {"member": "at two neighbouring atoms of a step's edge (C–SiH₃ and C–H)", "r²SCAN+rVV10": 3.47, "HSE06-D3(BJ)": 3.51, "rev-vdW-DF2": 3.29, "RPBE": 3.26, "ωB97M-V": 3.61}], "agreement": {"margin": 0.03, "all methods but CCSD(T) on a cluster and RPBE": {"on_each_member's_sign": {"agree": 3, "disagree": 0}, "on_each_pair's_order": {"agree": 3, "disagree": 0}}, "all methods": {"on_each_member's_sign": {"agree": 3, "disagree": 0}, "on_each_pair's_order": {"agree": 3, "disagree": 0}}, "HSE06-D3(BJ) against r²SCAN+rVV10": {"on_each_member's_sign": {"agree": 3, "disagree": 0}, "on_each_pair's_order": {"agree": 3, "disagree": 0}, "mean_difference": 0.04, "mean_absolute_difference_as_percent_of_the_mean_size": 1.3, "mean_absolute_difference_in_changes_between_members_as_percent_of_their_mean_size": 0.0}, "rev-vdW-DF2 against r²SCAN+rVV10": {"on_each_member's_sign": {"agree": 3, "disagree": 0}, "on_each_pair's_order": {"agree": 3, "disagree": 0}, "mean_difference": -0.14, "mean_absolute_difference_as_percent_of_the_mean_size": 4.4, "mean_absolute_difference_in_changes_between_members_as_percent_of_their_mean_size": 13.3}, "ωB97M-V against r²SCAN+rVV10": {"on_each_member's_sign": {"agree": 3, "disagree": 0}, "on_each_pair's_order": {"agree": 3, "disagree": 0}, "mean_difference": 0.28, "mean_absolute_difference_as_percent_of_the_mean_size": 8.9, "mean_absolute_difference_in_changes_between_members_as_percent_of_their_mean_size": 36.7}, "RPBE against r²SCAN+rVV10": {"on_each_member's_sign": {"agree": 3, "disagree": 0}, "on_each_pair's_order": {"agree": 3, "disagree": 0}, "mean_difference": -0.183, "mean_absolute_difference_as_percent_of_the_mean_size": 5.8, "mean_absolute_difference_in_changes_between_members_as_percent_of_their_mean_size": 10.0}}}, {"quantity": "the largest rise on the whole way from the reactants to the products, any desorption included, in eV", "methods_and_checks": [{"for": ["at an atom of a step's edge and a top atom bonded to it (C–SiH₃ and Si–H)"], "about": "Plane-wave PAW DFT on slabs in the DFT code, with no zero-point terms. A learned potential proposed the structures, r²SCAN+rVV10 converged them, and any other method is a single point on those. This sort of step hasn't been checked against measurements. Where 17 of our saddles' energies from the gas were set against experiments, mostly for small molecules on silicon and metals, r²SCAN+rVV10 was off by 0.38 eV on average (70% of their mean size), and too low in 16. On the same structures the error was 0.30 eV (55%) in rev-vdW-DF2, 0.28 eV (51%) in RPBE. RPBE has no dispersion term, so can put a state that dispersion binds, as it does a large adsorbed molecule, far too high. The methods' agreement is therefore also counted without it. A value “on a cluster” is a hybrid's on the slab, corrected to the named method on a cluster that is cut from it, and so isn't independent of that hybrid's."}, {"for": ["at an atom of a step's edge and the lower terrace's nearest (C–SiH₃ and Si–H)", "at two neighbouring atoms of a step's edge (C–SiH₃ and C–H)"], "about": "Plane-wave PAW DFT on slabs in the DFT code, with no zero-point terms. A learned potential proposed the structures, r²SCAN+rVV10 converged them, and any other method is a single point on those. This sort of step hasn't been checked against measurements. Where 17 of our saddles' energies from the gas were set against experiments, mostly for small molecules on silicon and metals, r²SCAN+rVV10 was off by 0.38 eV on average (70% of their mean size), and too low in 16. On the same structures the error was 0.30 eV (55%) in rev-vdW-DF2, 0.28 eV (51%) in RPBE. RPBE has no dispersion term, so can put a state that dispersion binds, as it does a large adsorbed molecule, far too high. The methods' agreement is therefore also counted without it."}], "members": [{"member": "at an atom of a step's edge and a top atom bonded to it (C–SiH₃ and Si–H)", "r²SCAN+rVV10": 3.11, "CCSD(T) on a cluster": 3.48, "HSE06-D3(BJ)": 3.15, "rev-vdW-DF2": 3.01, "RPBE": 2.92, "ωB97M-V": 3.45}, {"member": "at an atom of a step's edge and the lower terrace's nearest (C–SiH₃ and Si–H)", "note": "Its own record lists a doubt.", "r²SCAN+rVV10": 2.87, "HSE06-D3(BJ)": 2.91, "rev-vdW-DF2": 2.73, "RPBE": 2.72, "ωB97M-V": 3.23}, {"member": "at two neighbouring atoms of a step's edge (C–SiH₃ and C–H)", "r²SCAN+rVV10": 3.47, "HSE06-D3(BJ)": 3.51, "rev-vdW-DF2": 3.29, "RPBE": 3.26, "ωB97M-V": 3.61}], "agreement": {"margin": 0.03, "all methods but CCSD(T) on a cluster and RPBE": {"on_each_member's_sign": {"agree": 3, "disagree": 0}, "on_each_pair's_order": {"agree": 3, "disagree": 0}}, "all methods": {"on_each_member's_sign": {"agree": 3, "disagree": 0}, "on_each_pair's_order": {"agree": 3, "disagree": 0}}, "HSE06-D3(BJ) against r²SCAN+rVV10": {"on_each_member's_sign": {"agree": 3, "disagree": 0}, "on_each_pair's_order": {"agree": 3, "disagree": 0}, "mean_difference": 0.04, "mean_absolute_difference_as_percent_of_the_mean_size": 1.3, "mean_absolute_difference_in_changes_between_members_as_percent_of_their_mean_size": 0.0}, "rev-vdW-DF2 against r²SCAN+rVV10": {"on_each_member's_sign": {"agree": 3, "disagree": 0}, "on_each_pair's_order": {"agree": 3, "disagree": 0}, "mean_difference": -0.14, "mean_absolute_difference_as_percent_of_the_mean_size": 4.4, "mean_absolute_difference_in_changes_between_members_as_percent_of_their_mean_size": 13.3}, "ωB97M-V against r²SCAN+rVV10": {"on_each_member's_sign": {"agree": 3, "disagree": 0}, "on_each_pair's_order": {"agree": 3, "disagree": 0}, "mean_difference": 0.28, "mean_absolute_difference_as_percent_of_the_mean_size": 8.9, "mean_absolute_difference_in_changes_between_members_as_percent_of_their_mean_size": 36.7}, "RPBE against r²SCAN+rVV10": {"on_each_member's_sign": {"agree": 3, "disagree": 0}, "on_each_pair's_order": {"agree": 3, "disagree": 0}, "mean_difference": -0.183, "mean_absolute_difference_as_percent_of_the_mean_size": 5.8, "mean_absolute_difference_in_changes_between_members_as_percent_of_their_mean_size": 10.0}}}, {"quantity": "the reaction energy, in eV", "methods_and_checks": [{"for": ["at an atom of a step's edge and a top atom bonded to it (C–SiH₃ and Si–H)"], "about": "Plane-wave PAW DFT on slabs in the DFT code, with no zero-point terms. A learned potential proposed the structures, r²SCAN+rVV10 converged them, and any other method is a single point on those. This sort of step hasn't been checked against measurements. Where 17 of our saddles' energies from the gas were set against experiments, mostly for small molecules on silicon and metals, r²SCAN+rVV10 was off by 0.38 eV on average (70% of their mean size), and too low in 16. On the same structures the error was 0.30 eV (55%) in rev-vdW-DF2, 0.28 eV (51%) in RPBE. RPBE has no dispersion term, so can put a state that dispersion binds, as it does a large adsorbed molecule, far too high. The methods' agreement is therefore also counted without it. A value “on a cluster” is a hybrid's on the slab, corrected to the named method on a cluster that is cut from it, and so isn't independent of that hybrid's."}, {"for": ["at an atom of a step's edge and the lower terrace's nearest (C–SiH₃ and Si–H)", "at two neighbouring atoms of a step's edge (C–SiH₃ and C–H)"], "about": "Plane-wave PAW DFT on slabs in the DFT code, with no zero-point terms. A learned potential proposed the structures, r²SCAN+rVV10 converged them, and any other method is a single point on those. This sort of step hasn't been checked against measurements. Where 17 of our saddles' energies from the gas were set against experiments, mostly for small molecules on silicon and metals, r²SCAN+rVV10 was off by 0.38 eV on average (70% of their mean size), and too low in 16. On the same structures the error was 0.30 eV (55%) in rev-vdW-DF2, 0.28 eV (51%) in RPBE. RPBE has no dispersion term, so can put a state that dispersion binds, as it does a large adsorbed molecule, far too high. The methods' agreement is therefore also counted without it."}], "members": [{"member": "at an atom of a step's edge and a top atom bonded to it (C–SiH₃ and Si–H)", "r²SCAN+rVV10": 1.85, "CCSD(T) on a cluster": 1.97, "HSE06-D3(BJ)": 1.93, "rev-vdW-DF2": 1.74, "RPBE": 1.5, "ωB97M-V": 2.02}, {"member": "at an atom of a step's edge and the lower terrace's nearest (C–SiH₃ and Si–H)", "note": "Its own record lists a doubt.", "r²SCAN+rVV10": 0.72, "HSE06-D3(BJ)": 0.71, "rev-vdW-DF2": 0.59, "RPBE": 0.42, "ωB97M-V": 0.84}, {"member": "at two neighbouring atoms of a step's edge (C–SiH₃ and C–H)", "r²SCAN+rVV10": 2.44, "HSE06-D3(BJ)": 2.47, "rev-vdW-DF2": 2.26, "RPBE": 2.02, "ωB97M-V": 2.53}], "agreement": {"margin": 0.03, "all methods but CCSD(T) on a cluster and RPBE": {"on_each_member's_sign": {"agree": 3, "disagree": 0}, "on_each_pair's_order": {"agree": 3, "disagree": 0}}, "all methods": {"on_each_member's_sign": {"agree": 3, "disagree": 0}, "on_each_pair's_order": {"agree": 3, "disagree": 0}}, "HSE06-D3(BJ) against r²SCAN+rVV10": {"on_each_member's_sign": {"agree": 3, "disagree": 0}, "on_each_pair's_order": {"agree": 3, "disagree": 0}, "mean_difference": 0.0333, "mean_absolute_difference_as_percent_of_the_mean_size": 2.4, "mean_absolute_difference_in_changes_between_members_as_percent_of_their_mean_size": 5.2}, "rev-vdW-DF2 against r²SCAN+rVV10": {"on_each_member's_sign": {"agree": 3, "disagree": 0}, "on_each_pair's_order": {"agree": 3, "disagree": 0}, "mean_difference": -0.14, "mean_absolute_difference_as_percent_of_the_mean_size": 8.4, "mean_absolute_difference_in_changes_between_members_as_percent_of_their_mean_size": 4.1}, "ωB97M-V against r²SCAN+rVV10": {"on_each_member's_sign": {"agree": 3, "disagree": 0}, "on_each_pair's_order": {"agree": 3, "disagree": 0}, "mean_difference": 0.127, "mean_absolute_difference_as_percent_of_the_mean_size": 7.6, "mean_absolute_difference_in_changes_between_members_as_percent_of_their_mean_size": 4.7}, "RPBE against r²SCAN+rVV10": {"on_each_member's_sign": {"agree": 3, "disagree": 0}, "on_each_pair's_order": {"agree": 3, "disagree": 0}, "mean_difference": -0.357, "mean_absolute_difference_as_percent_of_the_mean_size": 21.4, "mean_absolute_difference_in_changes_between_members_as_percent_of_their_mean_size": 7.0}}}]}